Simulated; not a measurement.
{"formula": "C14H8Cl2", "space_group": "P-1", "property": "spin–orbit splittings at the band edges", "method": {"name": "r²SCAN with spin–orbit coupling", "program": "dft", "known_error": "In our tests on 11 semiconductors with no atom heavier than tellurium, r²SCAN's split-off energies were typically 5% under the measured ones (in Carrier and Wei, arXiv:cond-mat/0403409), while its gaps are usually too narrow, and its spin splittings have had only one test against measurement (Sakano et al., arXiv:1205.3005)."}, "notes": ["The bands, and so the gap, were made self-consistent with spin–orbit coupling, with no atom moved.", "The crystal has an inversion, which with time reversal keeps every level twofold, so no band's spins are split.", "Coordinates of k are in the reciprocal axes of the conventional cell."], "caution": "The crystal's structure or ground state is in some doubt; see the notes after the results.", "values": {"r²SCAN_gap_without_the_coupling_eV": 1.72, "r²SCAN_gap_with_the_coupling_eV": 1.72, "valence_top_at": "zone-boundary point k = (0, 0.5, −0.5)", "conduction_bottom_at": "Γ", "valence_spin_splitting_meV": 0, "valence_spin_splitting_coefficient_α_eV_Å": 0, "conduction_spin_splitting_meV": 0, "conduction_spin_splitting_coefficient_α_eV_Å": 0}, "structure": {"cell": {"a": 3.78, "b": 8.586, "c": 16.255, "alpha": 105.49, "beta": 90.56, "gamma": 100.13}, "sites": [["C", "2i", 0.0341, 0.3473, 0.4473], ["C", "2i", 0.034, 0.7186, 0.0236], ["C", "2i", 0.047, 0.2907, 0.8959], ["C", "2i", 0.0987, 0.8393, 0.1762], ["C", "2i", 0.125, 0.646, 0.4747], ["C", "2i", 0.1609, 0.4875, 0.4201], ["C", "2i", 0.2527, 0.7879, 0.4468], ["C", "2i", 0.2664, 0.8578, 0.0103], ["C", "2i", 0.3225, 0.4806, 0.3411], ["C", "2i", 0.3241, 0.9753, 0.1665], ["C", "2i", 0.3569, 0.872, 0.929], ["C", "2i", 0.4054, 0.7755, 0.3701], ["C", "2i", 0.4155, 0.9904, 0.084], ["C", "2i", 0.4389, 0.6201, 0.3164], ["H", "2i", 0.03, 0.8309, 0.2396], ["H", "2i", 0.0816, 0.3802, 0.0316], ["H", "2i", 0.2276, 0.3977, 0.8876], ["H", "2i", 0.2254, 0.907, 0.4875], ["H", "2i", 0.353, 0.3622, 0.3003], ["H", "2i", 0.4372, 0.0742, 0.2218], ["H", "2i", 0.4401, 0.389, 0.7446], ["H", "2i", 0.5032, 0.8859, 0.3506], ["Cl", "2i", 0.076, 0.1565, 0.3811], ["Cl", "2i", 0.1768, 0.7122, 0.8403]], "relaxed_in": "r²SCAN+rVV10", "starting_structure": "a measured one from the Crystallography Open Database"}, "ground_state": {"method": "r²SCAN+rVV10", "program": "dft", "energy_above_hull_meV_per_atom": 172, "magnetic_order": "none"}, "notes_on_the_results": {"notes": ["Without the coupling, neither edge is a threefold level that lies clear of the other bands, so no split-off energy is given.", "The remaining notes are on the crystal's structure and ground state.", "Its volume ends 6% smaller than in the measured structure from which it began. The calculation leaves out thermal and zero-point expansion.", "In our tests on crystals of molecules, so narrow a gap in r²SCAN+rVV10 was typically 25 to 40% narrower than HSE06's, which may itself be too narrow."]}, "run_times": {"this_property": ["r²SCAN single point, 2 runs (48 atoms): 10 s (80 k-points) and 12 s (24 k-points) on 16 vCPUs.", "r²SCAN single point with band energies, 2 runs (48 atoms, 24 k-points): 16 s (bands at 30 k-points) and 19 s (bands at 68 k-points) on 16 vCPUs (Intel Xeon).", "r²SCAN+SOC single point with band energies (48 atoms, 24 k-points, with a search for the band edges over many further k-points): 44 s on 16 vCPUs (Intel Xeon).", "Together these used 27 vCPU-minutes."]}}